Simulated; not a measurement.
{"formula": "ZnBeSe2", "space_group": "P3m1", "property": "relaxed structure and formation energy", "method": {"name": "r²SCAN", "program": "dft", "known_error": "On compounds other than oxides and halides in our tests, it missed measured formation enthalpies by 0.06 eV per atom and volumes by 1.6% on average. Its competing phases and elements may have used any of our builds. Put on one zero, their energies agreed within 0.13 meV per atom in nine of ten, but about one magnetic run in fifty ended in another state."}, "notes": ["A learned potential took the relaxation's first steps, and DFT finished it. No distortion of lower symmetry was looked for, except any that an order of spins or orbitals brings, so the crystal may be unstable against one.", "The hull is built from a list of measured and predicted phases of these elements, in the same method. Most of those were relaxed by a learned potential and then loosely by DFT, which in a few left the potential's cell as it was.", "A label such as Se1 counts that element's sites, in the structure's order.", "The formation energy is relative to hcp Zn, hcp Be and trigonal Se.", "Our list of phases has no other structure of this formula, so none was compared.", "The gap in r²SCAN is typically 20 to 30% too narrow, by our tests."], "structure": {"cell": {"a": 3.819, "c": 6.321}, "sites": [["Zn", "1a", 0, 0, 0], ["Be", "1b", "1/3", "2/3", 0.496], ["Se", "1a", 0, 0, 0.3854], ["Se", "1b", "1/3", "2/3", 0.8489]], "relaxed_in": "r²SCAN", "before_relaxation": {"source": "a calculated one from the Alexandria database", "space_group": "P3m1", "cell": {"a": 3.848, "c": 6.374}, "sites": [["Zn", "1a", 0, 0, 0], ["Be", "1b", "1/3", "2/3", 0.4952], ["Se", "1a", 0, 0, 0.3867], ["Se", "1b", "1/3", "2/3", 0.8468]]}}, "values": {"formation_energy_eV_per_atom": -0.847, "energy_above_hull_meV_per_atom": 48, "cohesive_energy_eV_per_atom": 3.43, "band_gap_eV": 2.86, "gap_is_direct": true, "least_direct_gap_eV": 2.86, "density_g_per_cm3": 4.83, "volume_Å3_per_atom": 19.96, "magnetic_order": "none", "dimensions_of_bonding": 3, "is_polar": true, "nearest_neighbours_Å": {"Be–Se": 2.23, "Zn–Se": 2.4}, "neighbours": {"Zn": "4 Se (3 at 2.40 and 1 at 2.44 Å) [ZnSe₄ tetrahedron, angles 105 to 113°]", "Be": "4 Se (1 at 2.23 and 3 at 2.31 Å) [BeSe₄ tetrahedron]", "Se1": "3 Be at 2.31 Å and 1 Zn at 2.44 Å", "Se2": "1 Be at 2.23 Å and 3 Zn at 2.40 Å"}, "shortest_distances_of_other_pairs_Å": {"Zn–Zn": 3.82, "Be–Be": 3.82, "Zn–Be": 3.83}, "lowest_mixture_of_other_formulas": [{"formula": "BeSe", "space_group": "F-43m", "share_of_atoms": 0.5, "formation_energy_eV_per_atom": -0.939, "structure_is_from": "the Materials Project"}, {"formula": "ZnSe", "space_group": "F-43m", "share_of_atoms": 0.5, "formation_energy_eV_per_atom": -0.851, "structure_is_from": "the Materials Project"}], "energy_above_that_mixture_meV_per_atom": 48}, "notes_on_the_results": {"notes": ["Through its 4 Se, Zn shares corners with 6 Zn (Zn–Se–Zn 105°) and 6 Be. Through its 4 Se, Be shares corners with 6 Zn and 6 Be (Be–Se–Be 111°).", "No moments survive from a start with parallel spins.", "The band gap is direct, at Γ."]}, "run_times": {"relaxation_and_ground_state": ["The learned potential PET-MAD, first guess at the structure, which DFT may not use (4 atoms): 13 s on 4 vCPUs (AMD EPYC).", "r²SCAN single point, 2 runs (4 atoms): 6 s (144 k-points, spin-polarised) and 6 s (576 k-points) on 4 vCPUs (AMD EPYC).", "r²SCAN relaxation (4 atoms, 144 k-points, 3 steps): 7 s on 4 vCPUs (AMD EPYC).", "r²SCAN single point with band energies, 2 runs (4 atoms, 144 k-points): 5 s (bands at 4 k-points) and 8 s (bands at 125 k-points) on 4 vCPUs (AMD EPYC).", "Together these used 3.0 vCPU-minutes."]}}